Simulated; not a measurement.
{"formula": "Cd3BeTe4", "space_group": "I-42m", "property": "Seebeck coefficient against doping and temperature", "of": {"carriers": "electrons"}, "method": {"name": "Boltzmann equation at a constant relaxation time, on r²SCAN's bands with spin–orbit coupling and without rVV10", "program": "The DFT code and BoltzTraP2 26.3.1"}, "notes": ["BoltzTraP2 interpolated the bands from 120 k-points that symmetry leaves distinct, and misses further points near the edges by about 1 meV.", "Each mass is that of one parabolic band with as many electrons and the same conductivity or Seebeck coefficient.", "The values without an axis are for grains of all orientations side by side.", "While one sign of carrier conducts, the coefficient depends on how the relaxation time changes with energy, and not on its length. The second set of values has scattering in proportion to the density of states, which in doped crystals missed measurements by more, nearly always falling short, and sometimes had the wrong sign.", "Doping only moves the Fermi level in the static crystal's bands, which is crude at 10²¹ per cm³. Phonon drag and polarons are left out, and whether the crystal can be so doped or so heated isn't calculated.", "The remaining notes are on the crystal's structure and ground state.", "The gap in r²SCAN+rVV10 is typically 20 to 30% too narrow, by our tests.", "With spin–orbit coupling a gap in r²SCAN+rVV10 is usually too narrow, so it needn't be nearer the real one than the gap without."], "caution": "Some of these results are doubtful; see the notes after them.", "values": {"net_doping_per_cm3": [1e+18, 1e+19, 1e+20, 1e+21], "seebeck_coefficient_microvolt_per_K": {"300 K": [-233, -82, -25, null], "600 K": [-324, -147, -63, null], "900 K": [-387, -204, -108, null]}, "seebeck_coefficient_with_scattering_by_density_of_states_microvolt_per_K": {"300 K": [-182, -46, 7, null], "600 K": [-265, -93, 12, null], "900 K": [-317, -133, 1, null]}, "seebeck_coefficient_by_axis_microvolt_per_K": {"a": {"300 K": [-233, -82, -26, null], "600 K": [-324, -148, -67, null], "900 K": [-389, -206, -116, null]}, "c": {"300 K": [-232, -81, -22, null], "600 K": [-323, -146, -52, null], "900 K": [-383, -198, -89, null]}}, "conductivity_over_relaxation_time_1e18_per_ohm_m_s": {"300 K": [0.21, 1.9, 12, null], "600 K": [0.19, 1.7, 11, null], "900 K": [0.17, 1.6, 11, null]}, "conductivity_over_relaxation_time_by_axis_1e18_per_ohm_m_s": {"a": {"300 K": [0.21, 1.9, 12, null], "600 K": [0.2, 1.8, 12, null], "900 K": [0.18, 1.6, 12, null]}, "c": {"300 K": [0.19, 1.7, 10, null], "600 K": [0.17, 1.6, 9.9, null], "900 K": [0.15, 1.4, 9.0, null]}}, "undoped_seebeck_coefficient_microvolt_per_K": {"900 K": -499}, "undoped_seebeck_coefficient_with_scattering_by_density_of_states_microvolt_per_K": {"900 K": -812}, "undoped_seebeck_coefficient_by_axis_microvolt_per_K": {"a": {"900 K": -521}, "c": {"900 K": -451}}, "undoped_conductivity_over_relaxation_time_1e18_per_ohm_m_s": {"900 K": 0.00046}, "undoped_conductivity_over_relaxation_time_by_axis_1e18_per_ohm_m_s": {"a": {"900 K": 0.00047}, "c": {"900 K": 0.00043}}, "undoped_carriers_of_each_sign_per_cm3": {"900 K": 2200000000000000.0}, "fermi_level_above_the_conduction_band_bottom_eV": {"300 K": [0.0, 0.12, 0.45, null], "600 K": [-0.06, 0.1, 0.42, null], "900 K": [-0.15, 0.06, 0.38, null]}, "conductivity_mass_in_electron_masses": {"300 K": [0.14, 0.15, 0.24, null], "600 K": [0.15, 0.16, 0.25, null], "900 K": [0.17, 0.18, 0.26, null]}, "seebeck_mass_in_electron_masses": {"300 K": [0.13, 0.13, 0.18, null], "600 K": [0.13, 0.14, 0.23, null], "900 K": [0.15, 0.15, 0.28, null]}, "highest_power_factor_over_relaxation_time_1e10_W_per_m_K2_s": {"300 K": 1.4, "600 K": 8.0, "900 K": 23}, "doping_at_that_power_factor_per_cm3": {"300 K": 4e+18, "600 K": 2e+20, "900 K": 2e+20}, "seebeck_coefficient_at_that_power_factor_microvolt_per_K": {"300 K": -133, "600 K": -72, "900 K": -112}, "with_a_coefficient_of_at_least_100_microvolt_per_K": {"highest_power_factor_over_relaxation_time_1e10_W_per_m_K2_s": {"600 K": 3.8}, "doping_at_that_power_factor_per_cm3": {"600 K": 1e+19}, "seebeck_coefficient_at_that_power_factor_microvolt_per_K": {"600 K": -135}}, "gap_of_these_bands_eV": 1.45}, "structure": {"cell": {"a": 6.305, "c": 12.496}, "sites": [["Cd", "2a", 0, 0, 0], ["Cd", "4d", 0, 0.5, 0.25], ["Be", "2b", 0, 0, 0.5], ["Te", "8i", 0.2248, 0.2248, 0.3857]], "relaxed_in": "r²SCAN+rVV10", "starting_structure": "a calculated one from the Alexandria database"}, "ground_state": {"method": "r²SCAN+rVV10", "program": "dft", "energy_above_hull_meV_per_atom": 15, "magnetic_order": "none"}, "notes_on_the_results": {"notes": ["The bands have a gap of 1.45 eV, against a gap of 1.72 eV without spin–orbit coupling.", "Within 0.3 eV of their bottom, the conduction bands have minima at Γ (one valley).", "The undoped values hang on the gap, and the coefficient above all on the assumption that electrons and holes have the same relaxation time. At 900 K they hold only for a perfect crystal, since a real one's defects can outnumber so few carriers. At 900 K the coefficient can be tens of μV/K off, since the sums count no state over 18 kT from the Fermi level. At 300 and 600 K the gap is too wide for the sums to give them.", "A null Seebeck coefficient at one doping is where the Fermi level would lie over 0.5 eV beyond the gap, which wasn't calculated.", "The highest power factor is sought among the dopings of 10¹⁷ to 10²¹ per cm³ that give the coefficient the carriers' own sign, and leave the Fermi level within 0.5 eV of the gap. At 600 and 900 K it is still rising at one of those limits. At 600 K its coefficient is under 100 μV/K in size, so the carriers' own conduction of heat would leave a poor thermoelectric."], "on_the_method": {"known_error": "In our only tests with gaps over 1 eV in r²SCAN, on three oxides and TiCoSb, whose gaps reach 2.2 eV, it fell short of all 14 measured coefficients, typically by a third."}}, "run_times": {"this_property": ["r²SCAN single point, 2 runs (8 atoms): 8 s (36 k-points) and 11 s (147 k-points) on 4 vCPUs (AMD EPYC).", "r²SCAN single point with band energies, 2 runs (8 atoms, 36 k-points): 7 s (bands at 3 k-points) and 16 s (bands at 39 k-points) on 4 vCPUs (AMD EPYC).", "r²SCAN+SOC single point with band energies, 4 runs (8 atoms, 36 k-points): from 15 s (bands at 17 k-points) to 35 s (bands at 69 k-points) on 16 vCPUs (AMD EPYC), summing to 92 s.", "BoltzTraP2, band interpolation and Boltzmann transport (8 atoms, 12 bands, 120 irreducible k-points): 5 s on 4 vCPUs (AMD EPYC).", "BoltzTraP2, band interpolation and search for valleys (8 atoms, 12 bands, 120 irreducible k-points): 5 s on 4 vCPUs (AMD EPYC).", "Together these used 28 vCPU-minutes."]}}